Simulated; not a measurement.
{"formula": "Ti3NbRu4", "space_group": "Pmmm", "property": "orbital make-up of the electronic states", "method": {"name": "r²SCAN, with Löwdin's projections of the states", "program": "our DFT code", "known_error": "In our tests on 61 crystals, our DFT code and VASP agreed within 0.05 eV on a centre and 1 point on a share nine times in ten, but another choice of orbitals often changes a share by 10 to 60% of itself, and typically moves a centre by 0.1 eV, or by 0.3 for an early metal's d and 0.7 for a metal's p."}, "notes": ["Our DFT code projects the states on free atoms' orbitals, made orthogonal by Löwdin's method, and our own script averages over energy, so counts and shares are approximate.", "A shell's centre is the mean energy of the middle 80% of its filled states, over all its element's atoms, and its marks are the means around their 10% and 90% points. Its count includes its share of the bonds, so a formally empty shell has one too.", "Energies are from the Fermi level, and states are counted down to −12 eV, or −17 for Ti 3d and Nb 4d. A shell may have gaps between its marks, so its centre is a mean and needn't be a level. Weight in a distant band can pull a mark far out, and the centre too.", "Densities of states are of both spins, and are converged to about 5%, except beside narrow peaks and in dips. Those at the Fermi level are averaged over about 0.1 eV, so beside a steep edge they take in its tail.", "The rest of the states lies in shells that aren't named, such as most elements' outer s, or in no orbital, as between the atoms. Most metals' empty p shells aren't projected on, so their neighbours' counts and shares take in part of that weight."], "structure": {"cell": {"a": 3.089, "b": 4.373, "c": 8.74}, "sites": [["Ti", "1a", 0, 0, 0], ["Ti", "2r", 0, 0.5, 0.2456], ["Nb", "1c", 0, 0, 0.5], ["Ru", "1f", 0.5, 0.5, 0], ["Ru", "1h", 0.5, 0.5, 0.5], ["Ru", "2s", 0.5, 0, 0.2466]], "relaxed_in": "r²SCAN", "starting_structure": "a calculated one from the Alexandria database"}, "values": {"filled_shells": {"Ti 3d": {"electrons_per_atom": 2.7, "centre_eV": -3.0, "lower_mark_eV": -4.9, "upper_mark_eV": -1.0}, "Nb 4d": {"electrons_per_atom": 4.1, "centre_eV": -3.72, "lower_mark_eV": -5.4, "upper_mark_eV": -1.2}, "Ru 4d": {"electrons_per_atom": 7.3, "centre_eV": -3.42, "lower_mark_eV": -5.0, "upper_mark_eV": -1.9}}, "states_at_the_fermi_level_per_eV_per_atom": 0.32, "mean_states_per_eV_per_atom_in_ranges_from_the_fermi_level": {"−1.5 to 0 eV": 0.31, "−0.3 to 0 eV": 0.27, "0 to 0.3 eV": 0.6, "0 to 1.5 eV": 1.7}, "shares_at_the_fermi_level_percent": {"Ti 3d": 43, "Ru 4d": 27, "Nb 4d": 20, "the rest": 10}, "states_at_the_fermi_level_per_eV_per_atom_of_its_element": {"Ti 3d": 0.37, "Nb 4d": 0.52, "Ru 4d": 0.18}}, "ground_state": {"method": "r²SCAN", "program": "our DFT code", "energy_above_hull_meV_per_atom": 14, "magnetic_order": "none"}, "notes_on_the_results": {"notes": ["Within 1.5 eV of the Fermi level the density of states, per eV and atom and averaged over about 0.1 eV, is highest (2.25) at +0.80 eV. Within 1.5 eV of the Fermi level it is lowest (0.25) at −0.45 eV."]}, "run_times": {"this_property": ["Our DFT code, r²SCAN single point with density of states (8 atoms, 384 k-points, 2,520-point k-mesh for the density of states): 26 s on 16 vCPUs (AMD EPYC)."]}}